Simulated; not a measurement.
{"formula": "TaW4Ir5", "space_group": "P4/mmm", "property": "optical response and colour of a metal", "method": {"name": "r²SCAN", "program": "dft", "known_error": "In our tests on 21 metals, its reflectance near 633 nm missed the measured one by 4 percentage points in the median, but by 19 to 28 in copper, TiN and AuAl₂, and in an earlier test by 38 in VN."}, "notes": ["The spectrum is that of independent particles, without local fields or spin–orbit coupling. The free electrons' damping isn't calculated, but taken as 0.1 eV. The transitions between bands are smeared by 0.1 eV, and their lifetimes, which would smooth peaks and dips, are left out.", "A reflectance is a flat surface's at normal incidence, and the colour is that of its mirror reflection in daylight. They and ε are means over polarisations. The film is free-standing and has that mean ε, and the sunlight is AM1.5G. The sphere is far smaller than the wavelength, and a value for a range is a mean over photon energy.", "The lowest plasmon is taken as the first energy at which ε₁ rises through zero with an ε₂ under 2, or under 5 if that zero is sharp. The strongest peak of energy loss can lie far higher. Over 8 eV ε₁ often grazes zero, so the plasmon can be many eV wide, and another zero could have counted. Its energy hasn't been tested against measurement."], "structure": {"cell": {"a": 2.778, "c": 19.525}, "sites": [["Ta", "1a", 0, 0, 0], ["W", "2g", 0, 0, 0.2007], ["W", "2g", 0, 0, 0.4004], ["Ir", "1d", 0.5, 0.5, 0.5], ["Ir", "2h", 0.5, 0.5, 0.104], ["Ir", "2h", 0.5, 0.5, 0.3016]], "relaxed_in": "r²SCAN", "starting_structure": "a calculated one from the Alexandria database"}, "values": {"unscreened_plasma_energy_of_free_electrons_eV": 7.09, "least_unscreened_plasma_energy_over_polarisations_eV": 5.98, "polarisation_of_plasmon_and_onset": "across c", "lowest_plasmon_eV": 14.63, "interband_onset_eV": null, "reflectance_percent": {"450 nm": 58, "550 nm": 57, "633 nm": 55, "650 nm": 54}, "permittivity_at_633_nm": {"ε1": 9.8, "ε2": 28}, "interband_ε2": {"0.5 eV": 18, "0.75 eV": 15, "1 eV": 16, "1.25 eV": 19, "1.5 eV": 22, "2 eV": 28, "3 eV": 24, "5 eV": 15}, "colour_CIELAB": {"L*": 80, "a*": -1, "b*": -1, "C*": 2}, "sunlight_absorbed_by_an_opaque_piece_percent": 39, "daylight_through_a_10_nm_film_percent": 14, "width_of_hyperbolic_range_eV": 0.0, "absorption_of_a_small_sphere_in_water_um2_per_um3": {"400 to 700 nm": 8.6, "700 to 1350 nm": 5.4}, "mean_interband_ε2_from_800_to_2500_nm": 18}, "ground_state": {"method": "r²SCAN", "program": "dft", "energy_above_hull_meV_per_atom": 60, "magnetic_order": "none"}, "notes_on_the_results": {"notes": ["The free electrons' plasma energy is 7.09 eV (7.6 across c and 6.0 along c). The plasmon is given for light polarised across c, where the crystal conducts best. That polarisation's ε₁ first rises through zero at 1.40 eV, but with an ε₂ of 25 that is too damped to count as a plasmon. The lowest zero that is sharp, or has little loss, is the plasmon at 14.63 eV.", "Up to 8 eV, the mean ε₂ of the transitions between bands has a local peak of 30 at 2.4 eV. For light polarised across c, the ε₂ of the transitions between bands is already over 1 at 0.3 eV, the lowest energy that is looked at, so no onset is given. A clear window, in which it stays under 1 just above the plasmon, is looked for only where the plasmon lies under 5 eV.", "At 633 nm, depending on the polarisation, it reflects 58% across c and 49% along c, a contrast of 9 points.", "The absorption of a small sphere of it in water has no strong, clear peak between 0.5 and 5 eV, but rises to 37 μm² per μm³ by 5 eV. The sphere's plasmon needs ε₁ near −3.5 and a small ε₂.", "From 2.57 eV to 4.83 eV, ε₁ is negative for one polarisation and positive for another, and that is the widest of several such stretches. But to count as hyperbolic it has to be larger in size than ε₂ in both, and no such range is 0.05 eV wide. Within that stretch it comes nearest at 4.52 eV, where ε is −6.6 + 14i across c and 1.7 + 18i along c."]}, "run_times": {"this_property": ["r²SCAN single point with independent-particle optics (10 atoms, 484 k-points, 242-point k-mesh for the optics, 177 bands, k·p interpolation between the k-points): 3.2 min on 4 vCPUs (Intel Xeon)."]}}